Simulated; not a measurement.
{"material": "amorphous SiO₂/largely crystalline HfO₂ with an oxide layer of 50% Ge and 50% V, at 3.6×10¹⁴ cations/cm²", "family": "thinner and thicker dipole layers between amorphous silica and largely crystalline hafnia", "design": {"dopant": "V", "codopant": "Ge", "share": 50, "cations": 4}, "added_cations_1e14_per_cm2": {"Ge": 1.81, "V": 1.81}, "method": "Learned potentials made this structure. NEP89 quenched the two films, and PET-MAD relaxed them, and then, with every mass set to 25 u, melted the middle of the stack at 5000 K, held it at 3200 K for 4.5 ps, cooled it to 1400 K in 9 ps and then to 100 K, and relaxed it. r²SCAN at 500 eV (PAW, Γ point, dipole correction) then relaxed it for up to 12 steps, towards 0.12 eV/Å. Atoms tagged 0 stayed where the potentials put them, and those tagged 2 moved as one body. The undoped stacks' and crystalline oxides' values were calculated beforehand in the DFT code, with the same PAW files. A threshold shift is the vacuum step of a blank, which is the same stack with a layer of HfO₂, less this stack's. The blank's layer has as many cations as this one. What HSE06 adds to the blank is taken from a blank with eight. No cell was tested for whether bonds still join the silica to the hafnia.", "check_against_measurements": "At this dose the method failed its check. With La, Al and Y, mean shifts from the blank were 0.165 V off, where predicting no shift gives 0.166, though the three came out in the measured order. From the stack with no layer, which wasn't the check's zero, they were 0.05 V off. The measured values were interpolated or scaled from other doses, and the other elements and quantities are unchecked at this one. No measured shift was compared for Ge. No measured shift was compared for V.", "limits": "There is no silicon channel, gate metal or fixed charge, and the layer was put at the interface by hand. The potentials have no explicit long-range electrostatics. PET-MAD's energies favour large dipoles more than r²SCAN's do, so it probably exaggerates differences between layers. The slab's free faces can set its gap. The melt's height is fixed by an assumed volume for each oxide, which the added thickness mostly repeats.", "note": "This is one small glass. Its step scatters from glass to glass by 0.6 to 1.2 V, depending on the layer, so only the mean of many is a prediction. A state's shares are as the DFT code divides it among the atoms, and another division would give other shares.", "zero_of_the_shifts": "The blank only adds HfO₂ to HfO₂, which should shift nothing, yet its vacuum step lies 0.21 ± 0.05 V from that of the stack with no layer, for an unknown cause. So the zero of these shifts is unsure by about that much, and those from the blank were mostly more negative than the measured ones. This layer's mean shift is negative from the blank and positive from the stack with no layer, so the calculation doesn't show which way it moves a threshold.", "threshold_shift_of_all_cells_V": {"mean": -0.14, "standard_error": 0.072, "cells": 121, "mean_from_the_stack_with_no_layer": 0.063}, "r2SCAN": {"vacuum_step_hafnia_less_silica_eV": -1.617, "slab_gap_eV": 2.669, "highest_filled_state_shares": {"O": 0.95, "Si": 0.0, "Hf": 0.04, "V": 0.0, "Ge": 0.0}, "lowest_empty_state_shares": {"O": 0.27, "Si": 0.01, "Hf": 0.04, "V": 0.68, "Ge": 0.0}, "threshold_shift_V": 0.629, "largest_force_left_eV_per_angstrom": 0.087, "dopants": {"Ge": {"effective_coordination_number": 4.43, "oxygen_bond_angstrom": 1.775, "share_of_its_oxygens_on_Si": 0.44, "share_of_its_oxygens_on_Hf": 0.56}, "V": {"effective_coordination_number": 3.9, "oxygen_bond_angstrom": 1.7, "share_of_its_oxygens_on_Si": 0.38, "share_of_its_oxygens_on_Hf": 0.62}}, "Si_O_Si_bridges": 42, "oxygens_on_one_Si": 12, "O_O_bonds": 0}, "structure_from_the_learned_potentials": {"cell_angstrom": [10.5, 10.5, 28.0], "elements": "O O O O O O Si O O O O Si O Si O O O O O O Si Si O O O Si O O Si Si O O Si O O O Si Si O O O Si O Si O Si O O O O O Si Si Si O O Si Si O Si O Si O Si O O O Si O O O Si O O O Hf O O O Hf Hf Hf O O O Hf Hf O O O O O O O O O O O Hf O O Hf O Hf O Hf O O Hf Hf O O Hf O O Hf Hf Hf O O O O O Hf Hf Hf O O O O O O Hf O O O Hf Hf O O Hf Hf O O O O V O O V O O O O Ge O Ge", "tags": "1000110101101101010001000110101111010011010010111001100011011011001000101211222212112122121222211111122121122121211221122221211112122112111222121111111111111", "positions_angstrom": [[0.581, 4.211, 13.194], [0.661, 9.747, 8.124], [6.392, 0.08, 5.86], [7.056, 6.276, 7.749], [9.279, 1.355, 11.739], [6.66, 4.446, 9.708], [3.548, 4.322, 8.371], [8.955, 8.881, 12.357], [1.014, 5.761, 5.501], [10.195, 7.825, 10.199], [2.583, 1.562, 17.903], [2.032, 4.522, 5.8], [2.29, 8.615, 10.022], [6.425, 9.331, 9.853], [0.21, 8.219, 6.006], [8.622, 2.065, 9.387], [8.786, 9.761, 6.849], [3.698, 5.394, 9.551], [6.623, 9.384, 8.274], [3.448, 2.837, 9.018], [7.683, 5.137, 8.68], [3.596, 8.622, 11.013], [4.848, 4.446, 7.402], [6.923, 8.059, 5.924], [3.56, 4.6, 5.148], [10.257, 6.34, 9.502], [5.167, 4.721, 11.729], [0.083, 6.417, 7.913], [1.669, 9.971, 9.378], [8.781, 2.547, 7.874], [6.405, 9.552, 12.824], [2.67, 4.667, 11.877], [10.068, 7.833, 11.807], [3.042, 2.097, 14.97], [0.452, 0.403, 5.746], [3.862, 7.086, 11.512], [10.4, 6.648, 6.303], [6.131, 1.59, 6.427], [0.707, 2.987, 10.871], [0.224, 5.09, 16.193], [1.228, 3.154, 5.351], [1.085, 4.376, 11.645], [7.602, 1.926, 6.986], [0.953, 1.858, 6.312], [9.609, 6.382, 12.362], [5.069, 4.354, 5.795], [8.767, 5.776, 9.681], [4.867, 9.176, 10.174], [6.783, 2.439, 11.296], [2.431, 1.623, 6.922], [10.278, 2.245, 7.366], [0.398, 1.531, 11.511], [7.978, 1.487, 10.751], [3.51, 1.493, 8.114], [5.62, 2.829, 5.475], [5.017, 1.381, 7.58], [7.387, 8.419, 12.25], [6.559, 4.043, 11.286], [8.871, 6.285, 5.816], [3.852, 5.498, 11.166], [0.893, 0.36, 10.495], [7.275, 6.494, 6.158], [7.103, 8.098, 10.681], [9.71, 6.3, 15.832], [2.263, 4.556, 7.412], [8.531, 4.134, 7.742], [7.213, 0.115, 10.44], [10.399, 9.663, 6.679], [6.222, 5.468, 5.403], [3.064, 0.186, 8.923], [0.735, 5.467, 10.456], [7.186, 9.444, 6.738], [8.541, 5.639, 14.924], [4.01, 10.23, 22.839], [5.298, 4.239, 17.103], [8.966, 8.436, 18.528], [9.247, 2.584, 20.838], [7.507, 7.79, 22.794], [7.512, 10.233, 22.842], [5.758, 3.831, 22.422], [3.987, 2.748, 16.825], [7.509, 1.173, 21.317], [7.04, 7.119, 13.142], [7.003, 0.308, 15.239], [4.008, 2.538, 22.789], [7.312, 0.757, 17.336], [4.013, 6.418, 21.316], [9.26, 0.054, 21.028], [0.816, 6.556, 19.142], [4.007, 4.981, 22.847], [1.516, 9.853, 14.461], [2.253, 2.577, 20.836], [0.513, 4.977, 22.852], [9.255, 7.831, 20.836], [5.762, 0.055, 21.024], [9.204, 10.04, 17.178], [0.261, 9.267, 18.995], [1.04, 8.072, 12.452], [1.69, 5.271, 17.658], [9.202, 7.088, 17.132], [3.079, 3.936, 18.582], [5.762, 9.083, 22.414], [5.755, 2.581, 20.834], [3.648, 8.51, 16.33], [7.508, 4.982, 22.851], [8.994, 2.947, 18.776], [7.167, 6.73, 19.068], [0.503, 2.535, 22.792], [9.257, 3.832, 22.426], [1.935, 8.258, 18.797], [5.761, 5.302, 21.032], [0.411, 1.436, 19.167], [7.51, 6.421, 21.322], [0.47, 3.87, 18.687], [5.022, 1.291, 13.416], [2.263, 9.08, 22.414], [0.513, 6.415, 21.319], [1.289, 3.236, 14.867], [4.311, 9.869, 14.914], [2.269, 7.827, 20.83], [7.502, 2.539, 22.794], [4.017, 7.788, 22.787], [9.261, 5.305, 21.039], [0.526, 0.389, 17.309], [4.009, 1.169, 21.314], [5.592, 8.153, 18.733], [8.525, 2.273, 17.018], [7.156, 9.387, 18.472], [7.579, 4.181, 19.134], [0.518, 7.786, 22.786], [1.316, 1.509, 12.881], [2.261, 5.299, 21.029], [9.26, 9.084, 22.419], [0.468, 1.841, 15.942], [5.419, 1.414, 17.166], [0.511, 10.226, 22.845], [5.899, 5.061, 18.729], [2.968, 0.56, 13.599], [3.834, 9.085, 18.514], [2.258, 0.051, 21.026], [0.508, 1.167, 21.319], [2.259, 3.831, 22.422], [1.874, 9.481, 16.985], [5.762, 7.83, 20.83], [7.727, 1.364, 19.247], [2.798, 7.528, 14.644], [5.793, 0.009, 14.146], [2.529, 4.217, 16.089], [7.677, 4.455, 12.389], [1.356, 8.207, 14.164], [3.346, 9.679, 12.213], [4.386, 6.418, 19.24], [0.011, 7.466, 14.962], [5.349, 7.715, 16.812], [8.213, 5.839, 13.242], [2.512, 7.029, 17.235], [1.808, 2.708, 19.0]]}, "structure_after_r2SCAN": {"cell_angstrom": [10.5, 10.5, 28.0], "elements": "O O O O O O Si O O O O Si O Si O O O O O O Si Si O O O Si O O Si Si O O Si O O O Si Si O O O Si O Si O Si O O O O O Si Si Si O O Si Si O Si O Si O Si O O O Si O O O Si O O O Hf O O O Hf Hf Hf O O O Hf Hf O O O O O O O O O O O Hf O O Hf O Hf O Hf O O Hf Hf O O Hf O O Hf Hf Hf O O O O O Hf Hf Hf O O O O O O Hf O O O Hf Hf O O Hf Hf O O O O V O O V O O O O Ge O Ge", "tags": "1000110101101101010001000110101111010011010010111001100011011011001000101211222212112122121222211111122121122121211221122221211112122112111222121111111111111", "positions_angstrom": [[0.558, 4.166, 13.16], [0.661, 9.747, 8.124], [6.392, 0.08, 5.86], [7.056, 6.276, 7.749], [9.266, 1.357, 11.732], [6.648, 4.399, 9.66], [3.548, 4.322, 8.371], [8.862, 8.796, 12.356], [1.014, 5.761, 5.501], [10.176, 7.794, 10.198], [2.355, 1.457, 17.933], [2.032, 4.522, 5.8], [2.302, 8.588, 9.989], [6.421, 9.313, 9.851], [0.21, 8.219, 6.006], [8.625, 2.047, 9.382], [8.786, 9.761, 6.849], [3.694, 5.404, 9.54], [6.623, 9.384, 8.274], [3.448, 2.837, 9.018], [7.683, 5.137, 8.68], [3.594, 8.612, 10.997], [4.848, 4.446, 7.402], [6.923, 8.059, 5.924], [3.56, 4.6, 5.148], [10.25, 6.315, 9.496], [5.164, 4.684, 11.69], [0.083, 6.417, 7.913], [1.675, 9.956, 9.372], [8.781, 2.547, 7.874], [6.298, 9.416, 12.843], [2.662, 4.692, 11.868], [9.999, 7.782, 11.801], [2.919, 2.002, 14.986], [0.452, 0.403, 5.746], [3.901, 7.085, 11.496], [10.4, 6.648, 6.303], [6.131, 1.59, 6.427], [0.762, 2.94, 10.852], [0.064, 5.043, 16.201], [1.228, 3.154, 5.351], [1.091, 4.345, 11.624], [7.602, 1.926, 6.986], [0.953, 1.858, 6.312], [9.585, 6.317, 12.344], [5.069, 4.354, 5.795], [8.754, 5.767, 9.69], [4.862, 9.236, 10.198], [6.719, 2.362, 11.236], [2.431, 1.623, 6.922], [10.278, 2.245, 7.366], [0.384, 1.501, 11.495], [7.972, 1.454, 10.735], [3.51, 1.493, 8.114], [5.62, 2.829, 5.475], [5.017, 1.381, 7.58], [7.3, 8.317, 12.233], [6.533, 3.973, 11.226], [8.871, 6.285, 5.816], [3.86, 5.496, 11.154], [0.881, 0.312, 10.506], [7.275, 6.494, 6.158], [7.036, 8.032, 10.652], [9.544, 6.231, 15.808], [2.263, 4.556, 7.412], [8.531, 4.134, 7.742], [7.275, 0.04, 10.463], [10.399, 9.663, 6.679], [6.222, 5.468, 5.403], [3.064, 0.186, 8.923], [0.724, 5.418, 10.423], [7.186, 9.444, 6.738], [8.429, 5.525, 14.866], [3.733, 10.144, 22.84], [5.093, 4.097, 17.141], [8.718, 8.331, 18.51], [8.97, 2.497, 20.839], [7.23, 7.704, 22.795], [7.235, 10.147, 22.843], [5.481, 3.745, 22.423], [3.78, 2.619, 16.851], [7.232, 1.086, 21.318], [6.973, 6.983, 13.07], [6.868, 0.21, 15.24], [3.731, 2.451, 22.79], [7.108, 0.661, 17.347], [3.736, 6.331, 21.317], [8.983, -0.033, 21.029], [0.573, 6.463, 19.134], [3.73, 4.894, 22.848], [1.414, 9.792, 14.488], [1.976, 2.491, 20.837], [0.236, 4.891, 22.852], [8.978, 7.745, 20.837], [5.485, -0.032, 21.025], [8.966, 9.934, 17.165], [-0.001, 9.171, 18.994], [0.962, 8.053, 12.456], [1.505, 5.176, 17.669], [8.966, 6.996, 17.095], [2.863, 3.828, 18.613], [5.485, 8.996, 22.415], [5.478, 2.494, 20.834], [3.415, 8.443, 16.345], [7.231, 4.896, 22.852], [8.74, 2.883, 18.782], [6.909, 6.659, 19.067], [0.226, 2.449, 22.793], [8.98, 3.746, 22.427], [1.677, 8.168, 18.795], [5.484, 5.215, 21.033], [0.148, 1.354, 19.165], [7.232, 6.334, 21.322], [0.239, 3.782, 18.673], [4.929, 1.188, 13.435], [1.986, 8.993, 22.415], [0.236, 6.328, 21.32], [1.164, 3.13, 14.848], [4.18, 9.758, 14.912], [1.992, 7.74, 20.83], [7.225, 2.453, 22.795], [3.74, 7.702, 22.788], [8.984, 5.219, 21.04], [0.283, 0.309, 17.31], [3.732, 1.082, 21.315], [5.346, 8.094, 18.747], [8.315, 2.182, 17.025], [6.924, 9.308, 18.498], [7.324, 4.112, 19.152], [0.241, 7.699, 22.787], [1.243, 1.46, 12.898], [1.984, 5.213, 21.03], [8.983, 8.998, 22.42], [0.311, 1.763, 15.942], [5.199, 1.259, 17.15], [0.234, 10.14, 22.846], [5.638, 4.984, 18.745], [2.875, 0.481, 13.605], [3.582, 9.004, 18.536], [1.981, -0.035, 21.026], [0.232, 1.081, 21.32], [1.982, 3.745, 22.423], [1.636, 9.406, 17.0], [5.485, 7.744, 20.83], [7.474, 1.297, 19.246], [2.63, 7.442, 14.639], [5.672, -0.116, 14.155], [2.35, 4.102, 16.116], [7.701, 4.356, 12.283], [1.203, 8.152, 14.175], [3.276, 9.637, 12.208], [4.109, 6.338, 19.244], [-0.168, 7.418, 14.951], [5.111, 7.652, 16.832], [8.176, 5.735, 13.174], [2.275, 6.952, 17.228], [1.563, 2.615, 19.003]]}, "run_times": ["melt and quench of 2 cells with the learned potential PET-MAD, 64 runs (157 atoms): 1,964 to 4,456 s each on 4 vCPUs (AMD EPYC, Intel Xeon).", "r²SCAN relaxation, 128 runs (157 atoms): 90 to 927 s each on 16 vCPUs (AMD EPYC, Intel Xeon).", "HSE06 single point, 4 runs (157 atoms): 409 to 701 s each on 16 vCPUs (AMD EPYC)."]}